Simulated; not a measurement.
{"formula": "Ga4As3P", "space_group": "P-43m", "property": "a calculation that gave no result", "of": {"calculation": "a search for hops in a learned potential", "settings": {"ion": "P", "by": "interstitial"}}, "method": {"name": "a search for hops in a learned potential, for the crystal as relaxed in r²SCAN", "program": "UPET 0.3.1, and the DFT code"}, "notes": ["The remaining notes are on the crystal's structure and ground state.", "The gap in r²SCAN is typically 20 to 30% too narrow, by our tests."], "structure": {"cell": {"a": 5.611}, "sites": [["Ga", "4e", 0.2457, 0.2457, 0.2457], ["As", "3c", 0, 0.5, 0.5], ["P", "1a", 0, 0, 0]], "relaxed_in": "r²SCAN", "starting_structure": "an ordered model of a disordered alloy, made by putting other elements into a structure from the Materials Project or the Crystallography Open Database and relaxing it with the learned potential PET-OMat"}, "ground_state": {"method": "r²SCAN", "program": "dft", "energy_above_hull_meV_per_atom": 5, "magnetic_order": "none"}, "notes_on_the_results": {"notes": ["No barrier is given for interstitial P, since the search in the learned potential failed to reach the saddle of a hop that may decide the barrier, and a second search, in PET-OMat, gave no sound path either. So DFT had no sound path to calculate. The search ran in the learned potential PET-MAD, in a supercell of 64 atoms that repeats every 11.2 Å, with the crystal's lattice held. The interstitial and its saddles were then relaxed again in a cell of 256 atoms (19.4 Å), whose energies are given. The potential has no notion of charge. The interstitial can rest in several forms. Form A is a pair of P atoms 2.13 Å apart that share one P site. Form B, which is 0.30 eV higher, is at (0.12, 0.36, 0.58), with 1 As at 2.25 Å and 3 Ga at 2.28 to 2.60 Å (1 atom of As has moved 1.3 Å). Form C, which is 0.21 eV higher, is at (0.15, 0.15, 0.47), with 1 Ga at 2.20 Å and 2 As at 2.32 Å. Form D, which is 0.24 eV higher, is at (0.04, 0.11, 0.32), with 1 Ga at 2.20 Å, 1 As at 2.41 Å and 1 P at 2.17 Å. Energies are counted from the interstitial's lowest form. The interstitial's lowest hops are one from form A to form A, of 1.64 Å along ⟨110⟩, with its saddle at 0.15 eV; one from form A to form D, in which 2 atoms move together, by 1.23 and 1.13 Å, at 0.33 eV; one from form D to form D, of 1.35 Å, at 0.35 eV; one from form C to form B, of 1.38 Å, at 0.57 eV; one from form C to form D, of 1.04 Å, at 0.77 eV. Of 17 candidate hops, 5 were followed to a saddle. As the potential relaxes them, without DFT, the hops that it followed to a saddle cross the crystal in all three directions at 0.77 eV, which is at best an upper limit. That figure doesn't count as a value. As the potential relaxes it, a form of the interstitial has equivalent places 0.4 Å apart, which the search counts as one. No saddle was sought for the step between them, so if the path needs that step, the barrier may be higher. Halfway along, and roughly relaxed by the potential in the smaller cell, 2 hops whose saddles weren't reached lie at 0.56 eV and 0.56 eV. The search broke down there, so that is no result. Their bands had their highest images at 2.19 eV and 7.87 eV when given up, which is no result either. The search was then repeated with PET-OMat as the potential. As the potential relaxes them, without DFT, the hops that it followed to a saddle cross the crystal in all three directions at 0.75 eV, which is at best an upper limit. That figure doesn't count as a value. As the potential relaxes it, a form of the interstitial has equivalent places 0.6 Å apart, which the search counts as one. No saddle was sought for the step between them, so if the path needs that step, the barrier may be higher. Halfway along, and roughly relaxed by the potential in the smaller cell, one hop whose saddle wasn't reached lies at 0.47 eV. The search broke down there, so that is no result. Its band had its highest image at 2.16 eV when given up, which is no result either. Every barrier, place, length and energy here, but the perfect crystal's, comes from structures that the learned potential relaxed and DFT didn't. Fixed settings of the search for hops, unless a run says otherwise: BFGS relaxes the defect's forms to 0.015 eV/Å or for 150 steps, whichever comes first. A band starts with 5 to 9 images between its ends, and has springs of 1 eV/Å² and the improved tangent. FIRE moves it to 0.3 eV/Å or for 25 steps, and then, with its top image climbing and looser limits for the others, to 0.04 eV/Å or for 80 steps. A band that passes a resting place is split there. A top image that hasn't settled is then moved on its own, by BFGS. A hop is given up if its ends relax to other places, if over 0.12 eV/Å is left on its top image, or if an atom jumps over 2.2 Å between images. In a larger cell BFGS relaxes each form and saddle to 0.01 eV/Å or for 110 steps, with a saddle kept from moving along its band. Any band still running 120 minutes into the search is stopped, and so is any relaxation at 180 minutes. Within one search, any second potential only recalculates the energies, with no atom moved, and its figures aren't given here."]}, "run_times": {"this_calculation": ["The learned potential PET-MAD, relaxations and nudged elastic bands for an interstitial's hops (65 atoms, at least 5 paths, minima and saddles relaxed again with 257 atoms): 23 min on 16 vCPUs (AMD EPYC).", "The learned potential PET-OMat, relaxations and nudged elastic bands for an interstitial's hops (65 atoms, at least 9 paths, minima and saddles relaxed again with 257 atoms): 15 min on 16 vCPUs (AMD EPYC).", "Together these used 10 vCPU-hours."]}}